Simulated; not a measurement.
{"formula": "KLiReBr6", "space_group": "P-31c", "property": "orbital make-up of the electronic states", "method": {"name": "r²SCAN+rVV10, with Löwdin's projections of the states", "program": "our DFT code", "known_error": "In our tests on 61 crystals, our DFT code and VASP agreed within 0.05 eV on a centre and 1 point on a share nine times in ten, but another choice of orbitals often changes a share by 10 to 60% of itself, and typically moves a centre by 0.1 eV, or by 0.3 for an early metal's d and 0.7 for a metal's p."}, "notes": ["Our DFT code projects the states on free atoms' orbitals, made orthogonal by Löwdin's method, and our own script averages over energy, so counts and shares are approximate.", "A shell's centre is the mean energy of the middle 80% of its filled states, over all its element's atoms, and its marks are the means around their 10% and 90% points. Its count includes its share of the bonds, so a formally empty shell has one too.", "Energies are from the valence-band top, and states are counted down to −12 eV, or −17 for K 3p and Br 4p. A shell may have gaps between its marks, so its centre is a mean and needn't be a level. Weight in a distant band can pull a mark far out, and the centre too.", "The shares of the highest filled and the lowest empty state are means over any states that are degenerate with them. Those within 0.3 eV can differ, since a flatter band nearby can outweigh that state.", "The rest of the states lies in shells that aren't named, such as most elements' outer s, or in no orbital, as between the atoms. Most metals' empty p shells aren't projected on, so their neighbours' counts and shares take in part of that weight.", "These states are calculated without spin–orbit coupling, which would split Br 4p and Re 5d.", "The remaining notes are on the crystal's structure and ground state.", "Without a U, the gap in r²SCAN+rVV10 of a compound with moments on an open d shell can be several times too narrow.", "With spin–orbit coupling a gap in r²SCAN+rVV10 is usually too narrow, so it needn't be nearer the real one than the gap without.", "The magnetic orders were compared without spin–orbit coupling, which is strong on Re, and can change which is lowest.", "r²SCAN+rVV10 can choose the wrong magnetic order, or give one to a crystal that really has none."], "caution": "The crystal's structure or ground state is in some doubt; see the notes after the results.", "values": {"filled_shells": {"K 3p": {"electrons_per_atom": 6.0, "centre_eV": -12.6, "lower_mark_eV": -12.6, "upper_mark_eV": -12.6}, "Re 5d": {"electrons_per_atom": 5.1, "centre_eV": -2.75, "lower_mark_eV": -4.1, "upper_mark_eV": -0.1}, "Br 4p": {"electrons_per_atom": 5.4, "centre_eV": -2.15, "lower_mark_eV": -4.1, "upper_mark_eV": -0.8}}, "shares_within_0.3_eV_of_the_valence_band_top_percent": {"Br 4p": 51, "Re 5d": 47, "the rest": 2}, "shares_within_0.3_eV_of_the_conduction_band_bottom_percent": {"Re 5d": 77, "Br 4p": 20, "the rest": 4}, "shares_of_the_highest_filled_state_percent": {"Br 4p": 53, "Re 5d": 46, "the rest": 2}, "shares_of_the_lowest_empty_state_percent": {"Re 5d": 79, "Br 4p": 16, "the rest": 4}}, "structure": {"cell": {"a": 6.773, "c": 13.948}, "sites": [["K", "2b", 0, 0, 0], ["Li", "2c", "1/3", "2/3", 0.25], ["Re", "2d", "2/3", "1/3", 0.25], ["Br", "12i", 0.0195, 0.376, 0.6451]], "relaxed_in": "r²SCAN+rVV10", "starting_structure": "a calculated one from the Alexandria database"}, "ground_state": {"method": "r²SCAN+rVV10", "program": "our DFT code", "energy_above_hull_meV_per_atom": 49, "magnetic_order": "antiferromagnetic"}, "notes_on_the_results": {"notes": ["The highest energy at which K 3p holds most of the states is −12.53 eV, and the next band begins 7.50 eV above that.", "The remaining notes are on the crystal's structure and ground state.", "The ground state's band edges weren't searched for again with spin–orbit coupling, so its gap with that may be too wide."]}, "run_times": {"this_property": ["Our DFT code, r²SCAN+rVV10 single point with density of states (36 atoms, 36 k-points, 160-point k-mesh for the density of states, spin-polarised): 2.7 min on 16 vCPUs (Intel Xeon)."]}}